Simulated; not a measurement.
{"formula": "AgMnO4", "space_group": "P2_1/c", "property": "point defect", "of": {"defect": "O vacancy", "site": ["O", "4e", 0.1973, 0.646, 0.0892]}, "method": {"name": "r²SCAN supercell at one k-point, searched from several starting structures in PBEsol, corrected for its size, and set against HSE06's band edges", "program": "VASP 6.6.1, with our DFT code for the band edges and the permittivity, our DFT code for the search for higher spins, and pydefect 0.10.1 for the correction", "known_error": "Seven anion vacancies' levels were 0.6 eV from measured ones on average; formation energies were 0.5 eV off for Schottky and Frenkel pairs, nearly all in halides, and a like calculation of neutral oxygen vacancies was 0.8 eV off."}, "notes": ["The remaining notes are on the crystal's structure and ground state.", "r²SCAN puts Cu's and Ag's filled d levels too high, so such a compound's gap is typically 0.8 to 1.5 eV too narrow, and can close."], "caution": "Some of these results are doubtful; see the notes after them.", "values": {"host_band_gap_eV": 1.44, "stable_charges": null, "transition_levels": [{"charges": "+2/+1", "above_valence_band_eV": null, "below_conduction_band_eV": null}, {"charges": "+1/0", "above_valence_band_eV": 1.03, "below_conduction_band_eV": 0.4}], "formation_energy_with_fermi_level_at_valence_band_top_eV": {"+2": null, "+1": 0.54, "0": 1.57}, "formation_energy_with_fermi_level_in_mid_gap_eV": 1.25, "growth_for_these_energies": {"chemical_potentials_from_elements_at_0_K_eV": {"O": 0.0}, "in_equilibrium_with": ["the phases into which the crystal would decompose, in its place"]}, "unpaired_electrons": {"+2": 0, "+1": 1, "0": 2}}, "structure": {"cell": {"a": 5.568, "b": 8.269, "c": 8.687, "beta": 126.11}, "sites": [["Ag", "4e", 0.0986, 0.0395, 0.343], ["Mn", "4e", 0.3915, 0.6884, 0.6532], ["O", "4e", 0.1973, 0.646, 0.0892], ["O", "4e", 0.23, 0.5612, 0.4826], ["O", "4e", 0.2818, 0.2264, 0.788], ["O", "4e", 0.4212, 0.6152, 0.8369]], "relaxed_in": "r²SCAN", "starting_structure": "a measured one from the Crystallography Open Database"}, "ground_state": {"method": "r²SCAN", "program": "our DFT code", "energy_above_hull_meV_per_atom": 75, "magnetic_order": "none"}, "notes_on_the_results": {"notes": ["Charges from +2 to 0 were calculated, in a supercell of 96 atoms whose images lie 11.1 Å apart. There, at one mean-value k-point, away from Γ, VASP relaxed seven defect structures with PBEsol, and then, with r²SCAN, the best at each charge that the defect held. A relaxation stops, often at its first step in the second functional, once it is predicted to gain under 4 meV more in the first or 8 meV in the second, and that gain is counted. One that runs out of steps may have up to 50 meV left. The size correction (after Kumagai and Oba) uses a static permittivity of 9.5 to 12.7 by axis. Of three sites it is on the one that is lowest at a charge of +2, by 1.30 and 1.37 eV in PBEsol. Its other charges were started only there, and on another site its levels may differ. Of the four sites that O has, only three were calculated.", "Aligned by the mean electrostatic potential, HSE06's valence-band top lies 0.52 eV below r²SCAN's, and its conduction-band bottom 0.21 eV above r²SCAN's, whose gap is 0.71 eV with the supercell's settings. Unless it is said below, a deep level stays put while those edges move, so its depth changes by that edge's shift.", "At a charge of 0 the electron has a wide orbital made of the band's own states, so that electron's energy is counted from the conduction-band bottom, and moves with it from r²SCAN to HSE06.", "At a charge of +2, one O atom nearby moves 2.2 Å, into the empty site (so that the vacancy is then on that atom's site), and then has 1 Mn at 1.60 Å. At a charge of +1, with one unpaired electron and 69% of the atoms' spin on two Mn, one O atom nearby moves 2.3 Å, into the empty site (so that the vacancy is then on that atom's site), and then has 1 Mn at 1.61 Å. At a charge of 0, with two unpaired electrons and 69% of the atoms' spin on two Mn, one O atom nearby moves 2.4 Å, into the empty site (so that the vacancy is then on that atom's site), and then has 1 Mn at 1.64 Å.", "By these energies the crystal can't form from O₂ at 1000 K and 1 bar (−1.10 eV for O), so, of the growths that its competing phases allow, the one that needs the least of that gas is taken, whether or not it is the best. These energies put the crystal 68 meV per atom above its competing phases of other formulas, so it is taken as level with them, which narrows the chemical potentials' range or fixes them.", "Where a closed shell's last filled and first empty orbitals lay close in energy and were at least partly localised, our DFT code relaxed it in r²SCAN both without spin and as a triplet. For the charge of +2, where they lay 0.33 eV apart, the triplet puts a hole into the valence band, and so isn't counted as a state of the defect; its total energy is 0.21 eV higher than the closed shell's. For the charge of 0, where they lay 0.05 eV apart, the triplet was then relaxed in VASP too, and there it lies 0.25 eV lower than the closed shell once the spread carriers have moved with the band edges (0.45 eV lower before), and so takes its place. No state with opposed spins and no net moment was sought.", "The following capture's numbers are only for information, and aren't settled, since a carrier has a wide orbital, which so small a cell confines. At a charge of 0 the defect can capture a hole from the valence-band top, which frees 1.03 eV. The atoms then move, and give 0.12 eV to phonons, so the emission peaks at 0.91 eV. Of that relaxation, 0.04 eV is the correction for the cell's size, mostly for the ions' polarisation beyond it. The motion and its forces are only those within the cell. By the forces that set off that motion, the phonons' mean energy is 65 meV, and so the Huang–Rhys factor is 1.9. That makes the band 0.21 eV wide at half its height in the cold, and 0.23 eV at 300 K. The two states' parabolas cross 1.7 eV up, which is the classical barrier to capture without light. Any error in HSE06's gap passes into these energies. Stiff modes rule the phonons' mean energy, and far softer ones may rule the atoms' motion, so that Huang–Rhys factor can't be trusted. In our tests in GaN, this method's emission peaks were 0.15 to 0.9 eV too low.", "No run was made at a negative charge, since the search stops where PBEsol shows no level of the defect's own for more electrons, so such a state isn't ruled out.", "This method gives each carrier all of its band edge's move from r²SCAN to HSE06, or none of it, though a carrier may really take a part. Carriers that several atoms near the defect share are given none, which may leave the calculated state too low at a charge of +2. So the energy at a charge of +2 turns on that, and isn't settled. That leaves the list of stable charges and the level (+2/+1) unsettled.", "These numbers aren't settled, and are only for information. The charges that came out stable are +2, +1 and 0. With the Fermi level at the valence-band top, the formation energy came out at 0.28 eV at a charge of +2. Counted from the valence-band top, the runs put the level (+2/+1) at 0.26 eV.", "No growth is in equilibrium with so unstable a crystal. Its own atoms' chemical potentials are on average 0.07 eV higher than those that are used, and one element's may be many times that, which would shift the formation energies, but not the levels.", "Each charge's spin was chosen at a k-point that splits degenerate levels, and in PBEsol unless another came close there or a triplet was run as above, so a higher one may be the true one. At a charge of +2, +1 and 0 the vacancy has moved from the site that is named to a neighbouring one, which may be of another kind. Only the nearest neighbours are listed, so longer bonds may be left out.", "Another form of this crystal is 5 meV per atom lower, so this one may be unstable to a distortion that this supercell can't hold."]}, "run_times": {"this_property": ["Our DFT code, r²SCAN single point (24 atoms, 36 k-points): 14 s on 4 vCPUs (Intel Xeon 6975P-C).", "Our DFT code, HSE06 single point with band energies (24 atoms, 54 k-points, bands at 2 k-points): 3.3 min on 16 vCPUs (AMD EPYC).", "Our DFT code, r²SCAN single point with band energies (24 atoms, 60 k-points, bands at 4 k-points): 20 s on 16 vCPUs (Intel Xeon).", "Our DFT code, r²SCAN DFPT Γ-point phonons, permittivity and Born charges with their ground state (24 atoms, 120 k-points, further k-points of its own for the field's response): 10 min on 16 vCPUs (Intel Xeon).", "pydefect, finite-size charge corrections, 10 runs: 2 to 3 s each on 4 vCPUs, summing to 27 s.", "Our DFT code, r²SCAN relaxation of a supercell's atoms, to compare its spins, 4 runs (95 atoms, 1 k-point): from 6.5 min (spin-polarised, 5 steps) to 8.3 min (5 steps) on 4 vCPUs (Intel Xeon), summing to 29 min.", "Its runs, timed or not, include those on the perfect crystal, and any on an element, but not those behind its hull of competing phases."]}}